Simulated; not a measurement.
{"formula": "LaZrNi2Ge2", "space_group": "P-3m1", "property": "surface energy and work function", "of": {"face": "(1 0 -1 1)", "termination": "half a plane of Zr, with Ni at 0.51 Å beneath it as cut"}, "method": {"name": "r²SCAN on a slab", "program": "dft", "known_error": "In our r²SCAN tests, work functions were 0.2 eV too low on average and up to 0.7 (37 faces of 16 crystals), and five elements' mean surface energies within 21% of measurement; compounds' are untested."}, "notes": ["The slab has no spin, so any moment that Ni would take up at the face is left out.", "The surface stress is rough: in our test on one face of a metal, it went from 0.8 to 1.9 N/m with the mesh and the thickness.", "The cut leaves half of one plane on each side, and a face that ends in a whole plane can have very different values.", "The cut breaks 11.8 La–Ni (3.38 Å), 8.8 Zr–Ge (2.86 Å), 8.8 Zr–Ni (2.73 Å), 5.9 La–Ge (3.20 Å), 5.9 Ni–Ge (2.43 Å) and 2.9 La–Zr (3.63 Å) bonds per nm², for the two new faces together.", "The slab is bare and stoichiometric. A learned potential (PET-OMat) chose its cut and starting positions, from which r²SCAN relaxed it. A reconstruction may have been missed, and no other thickness was tried."], "structure": {"cell": {"a": 4.191, "c": 7.251}, "sites": [["La", "1a", 0, 0, 0], ["Zr", "1b", 0, 0, 0.5], ["Ni", "2d", "1/3", "2/3", 0.3251], ["Ge", "2d", "1/3", "2/3", 0.7113]], "relaxed_in": "r²SCAN", "starting_structure": "a calculated one from the Alexandria database", "slab": {"atoms": 60, "thickness_A": 16.2, "surface_cell": {"a": 4.19, "b": 16.22, "gamma": 90.0}}}, "values": {"surface_energy_J_per_m2": 1.56, "work_function_eV": 3.39, "tensile_surface_stress_averaged_over_directions_N_per_m": -0.1, "outer_atoms_move_out_from_slab_middle_A": {"Zr": -0.52}}, "ground_state": {"method": "r²SCAN", "program": "dft", "energy_above_hull_meV_per_atom": 1, "magnetic_order": "none"}, "notes_on_the_results": {"notes": ["Another cut of this face gives 1.61 J/m², as the mean of its two sides."]}, "run_times": {"this_property": ["The learned potential PET-OMat, first guess at the structure, which DFT may not use (6 atoms): 8 s on 4 vCPUs (AMD EPYC).", "The learned potential PET-OMat, screening and relaxations of candidate slabs, 3 runs (at most 112 atoms): from 42 s (1 face) to 3.9 min (12 faces) on 16 vCPUs (AMD EPYC), summing to 5.5 min.", "r²SCAN relaxation in a fixed cell, 5 runs (cell with vacuum): from 12 s (12 atoms, 81 k-points, 6 steps) to 2.2 min (60 atoms, 27 k-points, 7 steps) on 16 vCPUs (AMD EPYC), summing to 5.6 min.", "r²SCAN single point, 4 runs: from 12 s (6 atoms, 1,521 k-points) to 2.1 min (6 atoms, 1,872 k-points) on 4 vCPUs, summing to 5.3 min.", "r²SCAN single point, 6 runs: from 18 s (12 atoms, 936 k-points) to 93 s (12 atoms, 1,040 k-points) on 16 vCPUs, summing to 6.2 min.", "Together these used 5.0 vCPU-hours.", "These runs were for 5 cuts of its faces together."]}}